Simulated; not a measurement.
{"molecule": "GaMe(CF3)", "what": "The cross section and rate for the ionisation of methyl(trifluoromethyl)gallium by electrons, with its polarisability, in the gas", "formula": "C2H3F3Ga", "ligands": {"Me": "methyl", "CF3": "trifluoromethyl"}, "about": "Each species is calculated as one molecule in vacuum, in its lowest form found. Molecules are chosen to fill series, and some have never been made.", "series": ["The ions of MMe(CF3), in the gas", "The ions of GaMeX, in the gas", "The ions of GaMeₙ(CF3), in the gas", "The ions of GaMe₂₋ₙ(CF3)ₙ, in the gas"], "method": {"structure": "The lowest form found of the neutral, a doublet, from starts that the learned potential OrbMol-v2 proposed. It was relaxed in ωB97X-D3(BJ), in PySCF.", "cross_section": "The binary-encounter-Bethe (BEB) model of Kim and Rudd (Phys. Rev. A 50, 3954), a formula with no fitted constant, on the binding and kinetic energies of Hartree–Fock orbitals from PySCF 2.15.1. Those are in def2-TZVP. The level with the largest share (99%) of the orbital that ωB97X-D3(BJ)'s ion lacks is moved to ωB97M-V's vertical ionisation energy, as is any that lies above that, and the others keep Hartree–Fock's energies, which are often too deep. The rates depend strongly on those levels, so they're rougher than the peak. It's the total over all the ions that a collision gives, but leaves out excitation followed by autoionisation. Orbitals of like energies are listed together. Atoms beyond Ne have that basis uncontracted, and SBKJC core potentials, after Huo and Kim (Chem. Phys. Lett. 319, 576). Ionisation from those cores is left out.", "on_G₀W₀'s_levels": "The same sum, on ωB97X-D3(BJ)'s orbitals in that basis, with their binding energies from PySCF's G₀W₀ (density-fitted, by analytic continuation), and with no level moved. Each estimates a band of the photoelectron spectrum, without spin–orbit coupling, though beyond about 20 eV a real band often breaks up into satellites. Levels that DFT puts deeper than 40 eV only keep DFT's energies, and are marked so. A level's make-up is Löwdin's, in the free atoms' orbitals. Each spin has levels of its own, which only roughly stand for the ion's multiplets.", "dipole_and_polarisability": "ωB97M-V without its VV10 term, in PySCF, with all electrons in x2c-TZVPPall and diffuse functions. The polarisability is the electronic part alone, from the dipole in small static fields."}, "checks_against_measurements": ["On 13 measured peak cross sections of main-group molecules (etchants, CO2 and halides of Si, Ga, Ge and Sn), BEB on Hartree–Fock's levels is off by a mean of 1.54 Å² (20.6%), and it misses the limits that were set beforehand (20% in values, 50% in their differences, and 85% of those with the right sign). Its mean signed error is -9.8%, and its largest is 3.71 Å². Its differences between related molecules are 38% off, and 10 of the 11 that are clearly not zero have the right sign. On those 13, BEB on G₀W₀'s levels is off by 22.7%, and misses the limits too. On 7 more (alcohols, oxides of nitrogen and C2H2), which are too few to judge, the two are off by 12.5% and 20.6%, or 16.1% and 19.5% with a rough value for SiMe4.", "The rates, and the cross sections away from the peak, aren't checked.", "On 240 measured photoelectron bands up to 20 eV, of 50 small closed-shell molecules with no metal (matched in order), G₀W₀ is off by a mean of 0.24 eV (1.6%) and at most 1.0 eV, which passes the limit of 3% that was set beforehand. On 58 measured first bands of closed shells, many with heavy atoms, G₀W₀ is off by a mean of 0.15 eV (1.3%) and at most 0.5 eV, which passes the limit of 3% that was set beforehand. Radicals' aren't checked.", "On 16 measured polarisabilities (of hydrides, halides, three metallocenes and OsO4), ωB97M-V is off by a mean of 0.31 Å³ (3.6%), which passes the limit of 6% that was set beforehand, as do its trends. It had no case like this one, so this counts as unchecked."], "vertical_ionisation_energy_eV": {"ωB97M-V": 8.15, "PBE0-D3(BJ)": 8.13, "r²SCAN-D4": 8.15, "B2GP-PLYP-D3(BJ)": 8.15, "CCSD(T)": 8.16}, "Hartree–Fock_orbitals_[binding_eV,kinetic_eV,electrons]": [[8.8, 27.8, 1, "moved to the ionisation energy"], [11.1, 46.2, 1], [12.0, 50.4, 1], [14.3, 42.5, 1], [15.4, 26.7, 3], [15.4, 36.3, 1], [15.6, 31.3, 1], [17.1, 94.1, 2], [17.5, 90.7, 4], [18.7, 84.7, 4], [21.3, 65.9, 2], [21.5, 74.7, 4], [25.4, 58.3, 2], [25.5, 73.0, 1], [25.9, 44.9, 1], [32.5, 350.5, 10], [43.7, 105.5, 4], [46.2, 92.0, 2], [123.7, 166.8, 6], [179.7, 88.6, 2], [305.5, 435.9, 2], [311.8, 436.5, 2], [716.1, 1013.4, 6]], "BEB_cross_section_Å²": {"10 eV": 0.222, "12 eV": 0.486, "15 eV": 0.998, "20 eV": 2.46, "30 eV": 5.39, "50 eV": 8.44, "70 eV": 9.56, "100 eV": 9.89, "200 eV": 8.7, "500 eV": 5.68, "1000 eV": 3.63}, "its_peak": {"eV": 97, "Å²": 9.89}, "BEB_rate_coefficient_for_Maxwellian_electrons_m³_per_s": {"kT = 2 eV": {"value": 2.7e-16, "with_the_methods'_highest_and_lowest_ionisation_energies": [2.7e-16, 2.7e-16]}, "kT = 3 eV": {"value": 1.7e-15, "with_the_methods'_highest_and_lowest_ionisation_energies": [1.7e-15, 1.7e-15]}, "kT = 5 eV": {"value": 1e-14, "with_the_methods'_highest_and_lowest_ionisation_energies": [1e-14, 1e-14]}, "kT = 10 eV": {"value": 5.5e-14, "with_the_methods'_highest_and_lowest_ionisation_energies": [5.5e-14, 5.5e-14]}}, "on_G₀W₀'s_levels": {"G₀W₀_levels_[binding_eV,kinetic_eV,electrons,make-up]": [[8.3, 32.4, 1, "44% Ga 4p, 24% Ga 4s"], [10.5, 54.9, 1, "46% C 2p, 23% F 2p"], [11.0, 57.2, 1, "46% C 2p, 25% F 2p"], [13.5, 42.6, 1, "35% Ga 4s, 34% C 2p"], [14.2, 40.4, 1, "38% Ga 4s, 32% C 2p"], [14.6, 33.5, 2, "54% C 2p, 34% H 1s"], [14.6, 36.5, 1, "50% C 2p, 32% H 1s"], [14.7, 40.3, 1, "47% C 2p, 29% H 1s"], [14.7, 95.5, 2, "99% F 2p"], [15.3, 84.4, 4, "87% F 2p"], [16.3, 85.0, 4, "99% F 2p"], [18.8, 58.9, 2, "55% F 2p, 30% C 2p"], [19.4, 77.5, 4, "76% F 2p"], [22.7, 48.3, 2, "47% C 2s, 34% H 1s"], [22.7, 85.3, 2, "54% F 2p, 22% C 2s"], [26.8, 349.5, 10, "99% Ga 3d"], [37.4, 106.1, 4, "83% F 2s"], [39.9, 90.4, 2, "69% F 2s"], [105.7, 165.7, 6, "100% Ga 3p", "DFT's"], [156.5, 87.9, 2, "99% Ga 3s", "DFT's"], [279.6, 435.5, 2, "99% C 1s", "DFT's"], [285.4, 436.0, 2, "100% C 1s", "DFT's"], [674.3, 1012.8, 6, "100% F 1s", "DFT's"]], "BEB_cross_section_Å²": {"10 eV": 0.182, "12 eV": 0.484, "15 eV": 1.07, "20 eV": 3.0, "30 eV": 6.41, "50 eV": 9.81, "70 eV": 11.0, "100 eV": 11.3, "200 eV": 9.95, "500 eV": 6.48, "1000 eV": 4.14}, "its_peak": {"eV": 95, "Å²": 11.3}, "BEB_rate_coefficient_for_Maxwellian_electrons_m³_per_s": {"kT = 2 eV": 2.6e-16, "kT = 3 eV": 1.8e-15, "kT = 5 eV": 1.2e-14, "kT = 10 eV": 6.5e-14}, "agreement": "Its first level, at 8.27 eV, is 1% above ωB97M-V's vertical ionisation energy. Its peak is 15% above that on Hartree–Fock's levels, and its rate at kT = 3 eV is 8% above theirs."}, "in_ωB97M-V": {"dipole_moment_D": 2.98, "mean_polarisability_Å³": 9.51}, "atoms_in_ωB97X-D3(BJ)_Å": "Ga 0.000 0.000 0.000; C 0.490 0.902 -1.695; H -0.145 1.787 -1.804; H 0.376 0.263 -2.569; H 1.529 1.235 -1.617; F 1.608 1.428 1.865; C 0.281 1.191 1.668; F -0.302 2.410 1.503; F -0.193 0.701 2.834", "run_times": ["ωB97X-D3(BJ) relaxations of a neutral species, with its vibrations, and its single points in four functionals and with spin–orbit coupling, and its ions at that structure, its Hartree–Fock orbitals and its dipole in small fields, in PySCF (9 atoms): 1,014 s on 4 vCPUs (AMD EPYC).", "ωB97X-D3(BJ) single points of a neutral and its cation, with the neutral's Hartree–Fock orbitals and G0W0 levels, in PySCF (9 atoms): 168 s on 4 vCPUs (AMD EPYC)."]}